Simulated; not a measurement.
{"formula": "Sm2O2(CN2)", "space_group": "P-3m1", "property": "Seebeck coefficient against doping and temperature", "of": {"carriers": "electrons"}, "method": {"name": "Boltzmann equation at a constant relaxation time, on HSE06's bands without spin–orbit coupling, as our own script fitted them to its levels and r²SCAN's", "program": "Our DFT code and BoltzTraP2 26.3.1", "known_error": "In our only tests with gaps over 1 eV in r²SCAN, on three oxides and TiCoSb, whose gaps reach 2.2 eV, it fell short of all 14 measured coefficients, typically by a third. Those tests were with spin–orbit coupling. Our checks add no k-points between the lines that a note describes, so a value can occasionally be off by several times what they show, above all where many bands cross near an edge, as in a supercell."}, "notes": ["Each mass is that of one parabolic band with as many electrons and the same conductivity or Seebeck coefficient.", "The values without an axis are for grains of all orientations side by side.", "While one sign of carrier conducts, the coefficient depends on how the relaxation time changes with energy, and not on its length. The second set of values has scattering in proportion to the density of states, which in doped crystals missed measurements by more, nearly always falling short, and sometimes had the wrong sign.", "Doping only moves the Fermi level in the static crystal's bands, which is crude at 10²¹ per cm³. Phonon drag and polarons are left out, and whether the crystal can be so doped or so heated isn't calculated.", "The remaining notes are on the crystal's structure and ground state.", "Sm is calculated as trivalent, with its 4f electrons held in the core, so their moment and levels are left out. Its PAW file is pslibrary's, regenerated with an added f projector that was set by agreement with VASP.", "Sm's empty 4f level may really lie below the conduction band, and narrow the gap.", "The gap in r²SCAN is usually too narrow, unless a real 4f level lies inside it."], "caution": "Some of these results are doubtful; see the notes after them.", "values": {"net_doping_per_cm3": [1e+18, 1e+19, 1e+20, 1e+21], "seebeck_coefficient_microvolt_per_K": {"300 K": [-469, -275, -115, -65], "600 K": [-596, -400, -224, -109], "900 K": [-683, -486, -297, -142]}, "seebeck_coefficient_with_scattering_by_density_of_states_microvolt_per_K": {"300 K": [-416, -222, -61, -17], "600 K": [-505, -308, -123, -29], "900 K": [-571, -374, -184, -53]}, "seebeck_coefficient_by_axis_microvolt_per_K": {"a": {"300 K": [-472, -278, -119, -69], "600 K": [-606, -410, -233, -114], "900 K": [-692, -495, -305, -146]}, "c": {"300 K": [-458, -263, -94, -18], "600 K": [-550, -353, -168, -49], "900 K": [-619, -421, -231, -94]}}, "conductivity_over_relaxation_time_1e18_per_ohm_m_s": {"300 K": [0.034, 0.34, 3.2, 24], "600 K": [0.03, 0.3, 2.8, 22], "900 K": [0.026, 0.25, 2.5, 21]}, "conductivity_over_relaxation_time_by_axis_1e18_per_ohm_m_s": {"a": {"300 K": [0.041, 0.41, 3.9, 33], "600 K": [0.038, 0.38, 3.6, 31], "900 K": [0.034, 0.33, 3.3, 29]}, "c": {"300 K": [0.021, 0.2, 1.7, 5.4], "600 K": [0.015, 0.14, 1.2, 4.9], "900 K": [0.0095, 0.094, 0.85, 4.4]}}, "fermi_level_above_the_conduction_band_bottom_eV": {"300 K": [-0.07, -0.01, 0.08, 0.26], "600 K": [-0.21, -0.09, 0.04, 0.24], "900 K": [-0.39, -0.21, -0.03, 0.21]}, "conductivity_mass_in_electron_masses": {"300 K": [0.82, 0.83, 0.88, 1.2], "600 K": [0.94, 0.94, 0.99, 1.3], "900 K": [1.1, 1.1, 1.1, 1.4]}, "seebeck_mass_in_electron_masses": {"300 K": [0.83, 0.83, 0.92, 2.2], "600 K": [1.1, 1.1, 1.3, 2.0], "900 K": [1.4, 1.5, 1.5, 1.9]}, "highest_power_factor_over_relaxation_time_1e10_W_per_m_K2_s": {"300 K": 10, "600 K": 27, "900 K": 41}, "doping_at_that_power_factor_per_cm3": {"300 K": 9e+20, "600 K": 9e+20, "900 K": 1e+21}, "seebeck_coefficient_at_that_power_factor_microvolt_per_K": {"300 K": -70, "600 K": -113, "900 K": -144}, "with_a_coefficient_of_at_least_100_microvolt_per_K": {"highest_power_factor_over_relaxation_time_1e10_W_per_m_K2_s": {"300 K": 4.4}, "doping_at_that_power_factor_per_cm3": {"300 K": 1e+20}, "seebeck_coefficient_at_that_power_factor_microvolt_per_K": {"300 K": -100}}, "gap_of_these_bands_eV": 5.05}, "structure": {"cell": {"a": 3.828, "c": 8.269}, "sites": [["Sm", "2d", "1/3", "2/3", 0.3207], ["C", "1a", 0, 0, 0], ["O", "2d", "1/3", "2/3", 0.6031], ["N", "2c", 0, 0, 0.1485]], "relaxed_in": "r²SCAN", "starting_structure": "a calculated one from the Materials Project"}, "ground_state": {"method": "r²SCAN", "program": "our DFT code", "energy_above_hull_meV_per_atom": 0, "magnetic_order_without_4f_moments": "none"}, "notes_on_the_results": {"notes": ["The bands are r²SCAN's, corrected by a fit to HSE06's own levels at 60 k-points. Near the edges the fit misses a point that is left out of it by about 1 meV, on average.", "The bands have a gap of 5.05 eV, against a gap of 4.21 eV in r²SCAN. The 4f electrons of Sm are held in the core. That leaves out their moments, which would scatter the carriers, and their levels, which may lie in the gap and trap them.", "Within 0.3 eV of their bottom, the conduction bands have minima at Γ (one valley) and at K (2 valleys, 0.19 eV higher). Valleys with a barrier of under 15 meV between them count as one. Where two bands cross, the interpolation can make the crossing look like a valley.", "These bands leave out spin–orbit coupling, which our DFT code can't give with the PAW files that we made to hold 4f in the core. It would change the coefficient wherever it splits or moves a band's edge. In VASP's r²SCAN, the bands have a gap of 4.19 eV with it, and a gap of 4.22 eV without.", "The sums count the calculated bands' states within 1.2 eV of the band edges, with BoltzTraP2's limit on the Fermi function's argument (fd._FD_XMAX) set to 60. For the second set, our script finds the mean squared velocity at each energy in bins of 0.005 meV, on up to eight randomly shifted k-meshes.", "BoltzTraP2 interpolated the bands from 853 k-points that symmetry leaves distinct, and misses further points near the edges by about 1 meV. The crystal's lattice planes lie up to 8.3 Å apart, so each k-point near a band edge was put on a line of 16 across the zone, at right angles to those planes. As a check, the sums were repeated with lines of half as many, and with a Fourier series that is smoother from one line to the next, each time with other random shifts. That changes the given tables of Seebeck coefficients and conductivities by 1% or less, with a coefficient's size taken as at least 86 μV/K and at most 500.", "The highest power factor is sought among the dopings of 10¹⁷ to 10²¹ per cm³ that give the coefficient the carriers' own sign, and leave the Fermi level within 0.5 eV of the gap. At 300 K its coefficient is under 100 μV/K in size, so the carriers' own conduction of heat would leave a poor thermoelectric."]}, "run_times": {"this_property": ["Our DFT code, r²SCAN single point with band energies, 3 runs (7 atoms, 108 k-points): from 7 s (bands at 54 k-points) to 12 s (bands at 133 k-points) on 4 vCPUs (Intel Xeon), summing to 28 s.", "Gaussian-process model of a hybrid's correction to the bands, 3 runs: 1 s each on 4 vCPUs (AMD EPYC), summing to 3 s.", "Our DFT code, HSE06 single point with band energies, 2 runs (7 atoms, 75 k-points, light settings): 61 s (bands at 28 k-points) and 69 s (bands at 20 k-points) on 16 vCPUs (AMD EPYC).", "Our DFT code, r²SCAN single point with band energies, 3 runs (7 atoms, 108 k-points): from 10 s (bands at 241 k-points) to 11 s (bands at 240 k-points) on 16 vCPUs (Intel Xeon), summing to 31 s.", "BoltzTraP2, band interpolation and Boltzmann transport, 3 runs (7 atoms, 5 bands): from 17 s (433 irreducible k-points) to 23 s (853 irreducible k-points) on 4 vCPUs (Intel Xeon), summing to 61 s.", "BoltzTraP2, band interpolation and search for valleys (7 atoms, 5 bands, 137 irreducible k-points): 4 s on 4 vCPUs (Intel Xeon).", "Together these used 49 vCPU-minutes."]}}